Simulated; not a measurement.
{"formula": "Ag6TeS2", "space_group": "C2/m", "property": "plasma frequency and Fermi velocity", "method": {"name": "r²SCAN+rVV10", "program": "The DFT code and BoltzTraP2 26.3.1", "known_error": "In our tests on 28 metals, its plasma frequencies missed the measured ones by 13% in the median and were mostly too high, most of all in the magnets Fe and FeSn, at 1.7 and 2.6 times the measured."}, "notes": ["The remaining notes are on the crystal's structure and ground state.", "r²SCAN+rVV10 puts Cu's and Ag's filled d levels too high, so such a compound's gap is typically 0.6 to 1.1 eV too narrow, and can close."], "caution": "Some of these results are doubtful; see the notes after them.", "values": {"plasma_frequency_eV": null, "rms_fermi_velocity_1e5_m_per_s": null, "resistivity_times_mean_free_path_1e-16_ohm_m2": null}, "structure": {"cell": {"a": 13.109, "b": 4.319, "c": 8.435, "beta": 114.26}, "sites": [["Ag", "4i", 0.0557, 0, 0.3444], ["Ag", "4i", 0.2951, 0, 0.4282], ["Ag", "4i", 0.356, 0, 0.8289], ["Te", "2a", 0, 0, 0], ["S", "4i", 0.1495, 0, 0.6639]], "relaxed_in": "r²SCAN+rVV10", "starting_structure": "a calculated one from the Alexandria database"}, "ground_state": {"method": "r²SCAN+rVV10", "program": "dft", "energy_above_hull_meV_per_atom": 125, "magnetic_order": "none"}, "notes_on_the_results": {"notes": ["BoltzTraP2 interpolated the bands from 770 irreducible k-points. The sums over the Fermi surface are at 300 K, without spin–orbit coupling. The plasma frequency is Drude's, unscreened. All electrons are taken to have one mean free path λ, which isn't calculated. Correlations that make electrons heavier are left out. The figures below failed a check, so they are only a guide, and aren't given as values.", "The plasma frequency is 0.26 eV along b, 0.18 at 17° from c and 0.12 at 17° from the normal to the bc plane, with a root mean square of 0.19. The root-mean-square velocity is 2.03 × 10⁵ m/s. On their own k-mesh, these sums have 0.008 states per eV and atom at the Fermi level.", "The resistivity times λ is 1700 × 10⁻¹⁶ Ω m² along b, 3600 at 18° from c and 6500 at 18° from the normal to the bc plane, with a harmonic mean of 3000. A product of over 999 isn't given as a value, since it is only rough, and the k-mesh's noise can make it far too low.", "With under 0.02 states per eV and atom at the Fermi level the sums are unsure, since the k-meshes may miss or misjudge such small pockets of carriers. The valence and conduction bands overlap by next to nothing, if at all, so the number of carriers depends strongly on the temperature.", "A plasma frequency under 0.2 eV may be mostly the k-mesh's noise.", "The remaining notes are on the crystal's structure and ground state.", "Another structure of this formula, one from Alexandria in space group C2/c, lies 94 meV per atom below the crystal."]}, "run_times": {"this_property": ["r²SCAN+rVV10 single point with band energies, 5 runs (9 atoms, 240 k-points): from 11 s (bands at 124 k-points) to 21 s (bands at 770 k-points) on 16 vCPUs (AMD EPYC), summing to 86 s.", "BoltzTraP2, band interpolation and Boltzmann transport, 3 runs (9 atoms, 2 bands): from 2 s (264 irreducible k-points) to 4 s (770 irreducible k-points) on 4 vCPUs (AMD EPYC), summing to 9 s.", "Together these used 24 vCPU-minutes."]}}